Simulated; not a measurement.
{"formula": "LaPdAsO", "space_group": "P4/nmm", "property": "surface energy and work function", "of": {"face": "(1 0 0)", "termination": "LaPdAsO, with LaPdAsO at 2.12 Å beneath it as cut"}, "method": {"name": "r²SCAN on a slab", "program": "dft", "known_error": "In our r²SCAN tests, work functions were 0.2 eV too low on average and up to 0.7 (37 faces of 16 crystals), and five elements' mean surface energies within 21% of measurement; compounds' are untested."}, "notes": ["The surface stress is rough: in our test on one face of a metal, it went from 0.8 to 1.9 N/m with the mesh and the thickness.", "The cut breaks 11.3 La–As (3.46 Å), 5.7 La–O (2.41 Å), 5.7 Pd–As (2.49 Å) and 5.7 Pd–Pd (3.00 Å) bonds per nm², for the two new faces together.", "The slab is bare and stoichiometric. A learned potential (PET-OMat) chose its cut and starting positions, from which r²SCAN relaxed it. A reconstruction may have been missed, and no other thickness was tried."], "structure": {"origin_choice": 2, "cell": {"a": 4.237, "c": 8.345}, "sites": [["La", "2c", 0.25, 0.25, 0.3627], ["Pd", "2a", 0.75, 0.25, 0], ["As", "2c", 0.25, 0.25, 0.8441], ["O", "2b", 0.75, 0.25, 0.5]], "relaxed_in": "r²SCAN", "starting_structure": "a calculated one from the Alexandria database", "slab": {"atoms": 24, "thickness_A": 12.7, "surface_cell": {"a": 4.24, "b": 8.34, "gamma": 90.0}}}, "values": {"surface_energy_J_per_m2": 0.91, "work_function_eV": 3.64, "tensile_surface_stress_averaged_over_directions_N_per_m": 0.8, "outer_atoms_move_out_from_slab_middle_A": {"La": -0.21, "Pd": -0.2, "As": 0.19, "O": -0.15}}, "ground_state": {"method": "r²SCAN", "program": "dft", "energy_above_hull_meV_per_atom": 0, "magnetic_order": "none"}, "run_times": {"this_property": ["The learned potential PET-OMat, first guess at the structure, which DFT may not use (8 atoms): 7 s on 4 vCPUs (Intel Xeon).", "The learned potential PET-OMat, screening and relaxations of candidate slabs, 3 runs (at most 112 atoms): from 30 s (1 face) to 4.6 min (13 faces) on 16 vCPUs, summing to 6.0 min.", "r²SCAN relaxation in a fixed cell, 3 runs (cell with vacuum): from 19 s (24 atoms, 45 k-points, 5 steps) to 57 s (32 atoms, 45 k-points, 5 steps) on 16 vCPUs (AMD EPYC), summing to 2.0 min.", "r²SCAN single point, 4 runs: from 17 s (16 atoms, 728 k-points) to 51 s (32 atoms, 91 k-points, cell with vacuum) on 16 vCPUs (AMD EPYC), summing to 1.9 min.", "r²SCAN single point, 2 runs (8 atoms): 43 s (1,456 k-points) and 61 s (1,430 k-points) on 4 vCPUs (Intel Xeon).", "Together these used 2.8 vCPU-hours.", "These runs were for 3 cuts of its faces together."]}}